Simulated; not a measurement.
{"formula": "Cu2Si", "space_group": "Immm", "property": "surface energy and work function", "of": {"face": "(0 0 1)", "termination": "half a plane of Si, with Cu at 1.24 Å beneath it as cut"}, "method": {"name": "r²SCAN on a slab", "program": "dft", "known_error": "In our r²SCAN tests, work functions were 0.2 eV too low on average and up to 0.7 (37 faces of 16 crystals), and five elements' mean surface energies within 21% of measurement; compounds' are untested."}, "notes": ["The surface stress is rough: in our test on one face of a metal, it went from 0.8 to 1.9 N/m with the mesh and the thickness.", "The cut leaves half of one plane on each side, and a face that ends in a whole plane can have very different values.", "The cut breaks 51.7 Cu–Si (2.46 to 2.55 Å) and 10.3 Cu–Cu (2.47 Å) bonds per nm², for the two new faces together.", "The slab is bare and stoichiometric. A learned potential (PET-OMat) chose its cut and starting positions, from which r²SCAN relaxed it. A reconstruction may have been missed, and no other thickness was tried."], "structure": {"cell": {"a": 2.734, "b": 3.537, "c": 7.402}, "sites": [["Cu", "4i", 0, 0, 0.3329], ["Si", "2a", 0, 0, 0]], "relaxed_in": "r²SCAN", "starting_structure": "a calculated one from the Alexandria database", "slab": {"atoms": 24, "thickness_A": 14.8, "surface_cell": {"a": 2.73, "b": 7.07, "gamma": 90.0}}}, "values": {"surface_energy_J_per_m2": 1.34, "work_function_eV": 4.85, "tensile_surface_stress_averaged_over_directions_N_per_m": 4.0, "outer_atoms_move_out_from_slab_middle_A": {"Si": -0.15}}, "ground_state": {"method": "r²SCAN", "program": "dft", "energy_above_hull_meV_per_atom": 101, "magnetic_order": "none"}, "notes_on_the_results": {"notes": ["Another cut of this face gives 1.39 J/m²."]}, "run_times": {"this_property": ["The learned potential PET-OMat, first guess at the structure, which DFT may not use (3 atoms): 9 s on 4 vCPUs (AMD EPYC).", "The learned potential PET-OMat, screening and relaxations of candidate slabs, 3 runs (at most 112 atoms): from 19 s (1 face) to 1.8 min (13 faces) on 16 vCPUs, summing to 2.8 min.", "r²SCAN relaxation in a fixed cell, 4 runs (cell with vacuum): from 16 s (15 atoms, 196 k-points, 4 steps) to 28 s (24 atoms, 84 k-points, 5 steps) on 16 vCPUs (AMD EPYC), summing to 92 s.", "r²SCAN single point, 5 runs: from 20 s (21 atoms, 169 k-points, cell with vacuum) to 38 s (6 atoms, 2,880 k-points) on 16 vCPUs, summing to 2.3 min.", "r²SCAN single point, 2 runs (3 atoms): 22 s (5,070 k-points) and 33 s (8,400 k-points) on 4 vCPUs (AMD EPYC).", "Together these used 1.8 vCPU-hours.", "These runs were for 4 cuts of its faces together."]}}